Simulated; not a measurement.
{"formula": "Ba2PtO3", "space_group": "Immm", "property": "Seebeck coefficient against doping and temperature", "of": {"carriers": "electrons"}, "method": {"name": "Boltzmann equation at a constant relaxation time, on r²SCAN's bands with spin–orbit coupling", "program": "The DFT code and BoltzTraP2 26.3.1", "known_error": "In our tests on 18 doped crystals with gaps under 1 eV in r²SCAN, it missed 76 measured coefficients by 24 μV/K in the median, and nine in ten by under 100."}, "notes": ["BoltzTraP2 interpolated the bands from 747 k-points that symmetry leaves distinct, and misses further points near the edges by about 1 meV.", "The undoped values hang on the gap, and the coefficient above all on the assumption that electrons and holes have the same relaxation time. At 300 K they hold only for a perfect crystal, since a real one's defects can outnumber so few carriers.", "Each mass is that of one parabolic band with as many electrons and the same conductivity or Seebeck coefficient. Those are of the electrons alone, and count the undoped crystal's own among them.", "While one sign of carrier conducts, the coefficient depends on how the relaxation time changes with energy, and not on its length. The second set of values has scattering in proportion to the density of states, which in doped crystals missed measurements by more, nearly always falling short, and sometimes had the wrong sign.", "The highest power factor is sought among the dopings of 10¹⁷ to 10²¹ per cm³ that give the coefficient the carriers' own sign, and leave the Fermi level within 0.5 eV of the gap.", "Doping only moves the Fermi level in the static crystal's bands, which is crude at 10²¹ per cm³. Phonon drag and polarons are left out, and whether the crystal can be so doped or so heated isn't calculated."], "caution": "Some of these results are doubtful; see the notes after them.", "values": {"net_doping_per_cm3": [1e+18, 1e+19, 1e+20, 1e+21], "seebeck_coefficient_microvolt_per_K": {"300 K": [-582, -386, -198, -50], "600 K": [-314, -390, -271, -89], "900 K": [-231, -249, -277, -115]}, "seebeck_coefficient_with_scattering_by_density_of_states_microvolt_per_K": {"300 K": [-525, -329, -153, -45], "600 K": [-368, -384, -244, -95], "900 K": [-292, -298, -279, -128]}, "seebeck_coefficient_by_axis_microvolt_per_K": {"a": {"300 K": [-586, -402, -213, -36], "600 K": [174, -99, -259, -51], "900 K": [112, 80, -150, -79]}, "b": {"300 K": [-583, -387, -200, -51], "600 K": [-331, -396, -272, -90], "900 K": [-241, -258, -280, -116]}, "c": {"300 K": [-536, -339, -147, -1], "600 K": [-410, -372, -203, -16], "900 K": [-294, -289, -222, -37]}}, "conductivity_over_relaxation_time_1e18_per_ohm_m_s": {"300 K": [0.067, 0.67, 6.7, 63], "600 K": [0.52, 0.88, 6.5, 61], "900 K": [3.0, 3.3, 7.2, 60]}, "conductivity_over_relaxation_time_by_axis_1e18_per_ohm_m_s": {"a": {"300 K": [0.0027, 0.027, 0.28, 2.9], "600 K": [0.054, 0.054, 0.28, 2.4], "900 K": [0.27, 0.27, 0.34, 2.0]}, "b": {"300 K": [0.19, 1.9, 19, 180], "600 K": [1.5, 2.6, 19, 180], "900 K": [8.7, 9.4, 21, 180]}, "c": {"300 K": [0.0056, 0.055, 0.47, 1.5], "600 K": [0.023, 0.044, 0.31, 1.3], "900 K": [0.092, 0.1, 0.24, 1.1]}}, "undoped_seebeck_coefficient_microvolt_per_K": {"300 K": -470, "600 K": -296, "900 K": -229}, "undoped_seebeck_coefficient_with_scattering_by_density_of_states_microvolt_per_K": {"300 K": -603, "600 K": -360, "900 K": -291}, "undoped_seebeck_coefficient_by_axis_microvolt_per_K": {"a": {"300 K": 479, "600 K": 203, "900 K": 115}, "b": {"300 K": -510, "600 K": -314, "900 K": -240}, "c": {"300 K": -716, "600 K": -414, "900 K": -295}}, "undoped_conductivity_over_relaxation_time_1e18_per_ohm_m_s": {"300 K": 0.0041, "600 K": 0.5, "900 K": 3.0}, "undoped_conductivity_over_relaxation_time_by_axis_1e18_per_ohm_m_s": {"a": {"300 K": 0.00054, "600 K": 0.056, "900 K": 0.27}, "b": {"300 K": 0.011, "600 K": 1.4, "900 K": 8.7}, "c": {"300 K": 0.00028, "600 K": 0.021, "900 K": 0.091}}, "undoped_carriers_of_each_sign_per_cm3": {"300 K": 4.7e+16, "600 K": 6.1e+18, "900 K": 3.9e+19}, "fermi_level_above_the_conduction_band_bottom_eV": {"300 K": [-0.11, -0.05, 0.02, 0.18], "600 K": [-0.17, -0.14, -0.03, 0.17], "900 K": [-0.17, -0.16, -0.08, 0.16]}, "conductivity_mass_in_electron_masses": {"300 K": [0.42, 0.42, 0.42, 0.45], "600 K": [0.43, 0.43, 0.44, 0.46], "900 K": [0.45, 0.45, 0.45, 0.47]}, "seebeck_mass_in_electron_masses": {"300 K": [2.0, 2.0, 2.0, 1.7], "600 K": [1.9, 1.9, 1.9, 1.6], "900 K": [1.7, 1.7, 1.7, 1.4]}, "highest_power_factor_over_relaxation_time_1e10_W_per_m_K2_s": {"300 K": 29, "600 K": 64, "900 K": 91}, "doping_at_that_power_factor_per_cm3": {"300 K": 2e+20, "600 K": 4e+20, "900 K": 5e+20}, "seebeck_coefficient_at_that_power_factor_microvolt_per_K": {"300 K": -136, "600 K": -162, "900 K": -168}, "gap_of_these_bands_eV": 0.4}, "structure": {"cell": {"a": 3.903, "b": 4.079, "c": 13.294}, "sites": [["Ba", "4i", 0, 0, 0.3548], ["Pt", "2a", 0, 0, 0], ["O", "2d", 0.5, 0, 0.5], ["O", "4i", 0, 0, 0.1554]], "relaxed_in": "r²SCAN", "starting_structure": "a calculated one, made by putting other elements into a structure from the Materials Project or the Crystallography Open Database and relaxing it with the learned potential PET-OMat"}, "ground_state": {"method": "r²SCAN", "program": "dft", "energy_above_hull_meV_per_atom": 0, "magnetic_order": "none"}, "notes_on_the_results": {"notes": ["The undoped crystal's own electrons and holes change the coefficient by 10 μV/K or more up to 10¹⁹ per cm³ at 600 K and up to 10²⁰ at 900 K, and the second set's often at heavier doping and lower temperature too. Those values hang on the gap, and on giving electrons and holes the same relaxation time. r²SCAN usually makes a gap too narrow. HSE06 gives these bands a gap of 1.71 eV.", "The bands have a gap of 0.40 eV, against a gap of 0.38 eV without spin–orbit coupling.", "Within 0.3 eV of their bottom, the conduction bands have minima at the zone-boundary point k = (0, 0, 1) (one valley). Here k is in the reciprocal axes of the conventional cell. Valleys with a barrier of under 15 meV between them count as one.", "The values without an axis are for grains of all orientations side by side. It can conduct under 5% as well along a and along c as it does at best, so the coefficient there is of little use, and a few carriers of the other sign can set it.", "The remaining notes are on the crystal's structure and ground state.", "In r²SCAN, a gap as narrow as this crystal's is often half the real one, or less."]}, "run_times": {"this_property": ["r²SCAN+SOC single point with band energies, 4 runs (6 atoms, 200 k-points): from 13 s (bands at 73 k-points) to 21 s (bands at 250 k-points) on 16 vCPUs (AMD EPYC), summing to 65 s.", "BoltzTraP2, band interpolation and Boltzmann transport (6 atoms, 4 bands, 747 irreducible k-points): 44 s on 4 vCPUs (AMD EPYC).", "BoltzTraP2, band interpolation and search for valleys (6 atoms, 4 bands, 747 irreducible k-points): 30 s on 4 vCPUs (AMD EPYC).", "Together these used 22 vCPU-minutes."]}}